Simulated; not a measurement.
{"formula": "Li3NbO4", "space_group": "P2/c", "property": "point defect", "of": {"defect": "W on Nb's site"}, "method": {"name": "HSE06 supercell at one k-point, with the atoms held where r²SCAN left them after a search in PBEsol, and corrected for its size", "program": "VASP 6.6.1, with our DFT code for the band gap and the permittivities, and pydefect 0.10.1 for the correction"}, "notes": ["Charges from +1 to −3 were calculated, in a supercell of 96 atoms whose images lie 9.8 Å apart. There, at one mean-value k-point, away from Γ, VASP relaxed 20 defect structures with PBEsol, and then, with r²SCAN, the best at each charge that the defect held. A relaxation stops, often at its first step in the second functional, once it is predicted to gain under 4 meV more in the first or 8 meV in the second, and that gain is counted. One that runs out of steps may have up to 50 meV left. The size correction (after Kumagai and Oba) uses a static permittivity of 15 to 29 by axis.", "VASP then ran HSE06 on five of the defect's structures and on the perfect cell, with the atoms held. Those are the states that were stable in r²SCAN or might become so, with any other spin that lay lowest in PBEsol but that neither of the two could hold, and the hybrid hasn't tested any other charge. The valence-band top is the perfect cell's highest level, moved by r²SCAN's step from its k-point to the true top, and the gap of 5.5 eV is HSE06's by our DFT code.", "Where W has a partly filled d or f shell, its levels are less sure, since its structures and spins come from semilocal functionals, and a hybrid too can misplace such a shell.", "Each charge's spin was chosen at a k-point that splits degenerate levels, and in PBEsol unless another came close there, so a higher one may be the true one. Only the nearest neighbours are listed, so longer bonds may be left out.", "In such a compound of Nb, HSE06's gap may be too wide as well as too narrow, and the levels' depths err with it.", "Spin–orbit coupling is left out, though it is strong in the 5d shell of W, so any level or spin that involves that shell is less sure.", "The remaining notes are on the crystal's structure and ground state.", "In a wide-gap oxide of Ti, V, Nb, Ta, Mo or W, the gap in r²SCAN is typically 0 to 15% below the measured edge of absorption, by our tests."], "caution": "Some of these results are doubtful; see the notes after them.", "structure": {"cell": {"a": 5.11, "b": 6.009, "c": 5.109, "beta": 108.78}, "sites": [["Li", "2e", 0, 0.0884, 0.25], ["Li", "2e", 0, 0.6283, 0.25], ["Li", "2f", 0.5, 0.8713, 0.25], ["Nb", "2f", 0.5, 0.3416, 0.25], ["O", "4g", 0.257, 0.136, 0.0172], ["O", "4g", 0.2749, 0.3901, 0.4976]], "relaxed_in": "r²SCAN", "starting_structure": "a calculated one from the Open Quantum Materials Database"}, "values": {"host_band_gap_eV": 5.48, "stable_charges": null, "transition_levels": [{"charges": "+1/0", "above_valence_band_eV": 4.21, "below_conduction_band_eV": 1.27}, {"charges": "0/-1", "above_valence_band_eV": null, "below_conduction_band_eV": null}, {"charges": "-1/-2", "above_valence_band_eV": null, "below_conduction_band_eV": null}, {"charges": "-2/-3", "above_valence_band_eV": null, "below_conduction_band_eV": null}]}, "ground_state": {"method": "r²SCAN", "program": "our DFT code", "energy_above_hull_meV_per_atom": 6, "magnetic_order": "none"}, "notes_on_the_results": {"notes": ["The study in r²SCAN has these doubts. At a charge of −1, but for the move of the conduction-band bottom to HSE06's, electrons are bound hardly more deeply than in the perfect crystal, if at all, and may lie on the host. So that charge isn't counted. Whether a charge more negative than +1 is stable isn't known, since that turns on an energy that this method can't give. The hybrid ran only on its structures, so a level beside a charge of −1 isn't settled here either.", "As the Fermi level rises through the gap, the defect's charge seems to go from +1 to 0, then −1, then −2, then −3. (+1/0) lies 4.21 eV above the valence-band top and 1.27 eV below the conduction-band bottom. (0/−1) isn't settled, and came out 4.23 eV above the valence-band top and 1.25 eV below the conduction-band bottom. (−1/−2) isn't settled, and came out 4.76 eV above the valence-band top and 0.72 eV below the conduction-band bottom. (−2/−3) isn't settled, and came out 4.81 eV above the valence-band top and 0.67 eV below the conduction-band bottom.", "Counting from the valence-band top, the study from r²SCAN's energies, in the same gap, has (+1/−1) at 4.28 eV; (−1/−2) at 4.81 eV; (−2/−3) at 4.87 eV. Not all of that study's levels are settled.", "At a charge of +1, it has 6 O at 1.82 to 2.05 Å, where Nb had 6 O at 1.88 to 2.15 Å. At a charge of 0, with one unpaired electron and 71% of the atoms' spin on one W, it has 6 O at 1.83 to 2.11 Å, where Nb had 6 O at 1.88 to 2.15 Å. At a charge of −1, it has 6 O at 1.85 to 2.09 Å, where Nb had 6 O at 1.88 to 2.15 Å. At a charge of −2, with one unpaired electron and 64% of the atoms' spin on one W, it has 6 O at 1.91 to 2.13 Å, where Nb had 6 O at 1.88 to 2.15 Å, and lies 0.3 Å off the site. At a charge of −3, it has 6 O at 2.00 to 2.14 Å, where Nb had 6 O at 1.88 to 2.15 Å, and lies 0.3 Å off the site.", "The remaining notes are on the crystal's structure and ground state.", "The crystal lies 6 meV per atom above another structure of this formula, a measured one (COD 2009724) in space group I-43m."], "on_the_method": {"known_error": "Twenty donors' levels were 0.13 eV from measured ones on average, but the eight deeper than 0.1 eV were 0.3 off and the worst 1.2."}}, "run_times": {"this_property": ["Our DFT code, r²SCAN single point (16 atoms, 60 k-points): 5 s on 4 vCPUs (Intel Xeon).", "Our DFT code, HSE06 single point with band energies (16 atoms, 45 k-points, bands at 6 k-points): 29 s on 16 vCPUs (AMD EPYC).", "Our DFT code, r²SCAN single point with band energies (16 atoms, 144 k-points, bands at 4 k-points): 9 s on 4 vCPUs (Intel Xeon).", "Our DFT code, r²SCAN DFPT Γ-point phonons, permittivity and Born charges with their ground state (16 atoms, 60 k-points, further k-points of its own for the field's response): 24 s on 16 vCPUs (AMD EPYC).", "pydefect, finite-size charge corrections, 25 runs: 2 to 5 s each on 4 vCPUs, summing to 77 s.", "Its runs, timed or not, include those on the perfect crystal, and the semilocal search for the defect's structures."]}}